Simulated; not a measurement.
{"formula": "La2PSe", "space_group": "R-3m", "property": "relaxed structure and formation energy", "method": {"name": "r²SCAN+rVV10", "program": "dft", "known_error": "On compounds with a large volume per atom in our tests, it missed measured formation enthalpies by 0.06 eV per atom and volumes by 1.7% on average. Its competing phases and elements may have used one too. Put on one zero, their energies agreed within 0.13 meV per atom in nine of ten, but about one magnetic run in fifty ended in another state."}, "notes": ["A learned potential took the relaxation's first steps, and DFT finished it. No distortion of lower symmetry was looked for, except any that an order of spins or orbitals brings, so the crystal may be unstable against one.", "The hull is built from a list of measured and predicted phases of these elements, in the same method. Most of those were relaxed by a learned potential and then loosely by DFT, which in a few left the potential's cell as it was.", "The states at the Fermi level are averaged over about 0.1 eV.", "The formation energy is relative to double hcp La, black P (measured enthalpies usually start from red P or else from white P, which lies higher) and trigonal Se.", "Our list of phases has no other structure of this formula, so none was compared."], "structure": {"cell": {"a": 4.269, "c": 21.189}, "sites": [["La", "6c", 0, 0, 0.2553], ["P", "3a", 0, 0, 0], ["Se", "3b", 0, 0, 0.5]], "relaxed_in": "r²SCAN+rVV10", "before_relaxation": {"source": "a calculated one from the Alexandria database", "space_group": "R-3m", "cell": {"a": 4.283, "c": 21.193}, "sites": [["La", "6c", 0, 0, 0.2555], ["P", "3a", 0, 0, 0], ["Se", "3b", 0, 0, 0.5]]}}, "values": {"formation_energy_eV_per_atom": -2.127, "energy_above_hull_meV_per_atom": 0, "cohesive_energy_eV_per_atom": 5.8, "band_gap_eV": 0.0, "states_at_fermi_level_per_eV_per_atom": 0.39, "unenhanced_sommerfeld_coefficient_mJ_per_K2_per_mol_of_atoms": 0.92, "density_g_per_cm3": 5.77, "volume_Å3_per_atom": 27.87, "magnetic_order": "none", "dimensions_of_bonding": 3, "is_polar": false, "nearest_neighbours_Å": {"La–P": 2.97, "La–Se": 3.1}, "neighbours": {"La": "3 P at 2.97 Å and 3 Se at 3.10 Å [LaP₃Se₃ octahedron]", "P": "6 La at 2.97 Å", "Se": "6 La at 3.10 Å"}, "lowest_mixture_of_other_formulas": [{"formula": "La8P3Se5", "space_group": "R-3m", "share_of_atoms": 0.571, "formation_energy_eV_per_atom": -2.171, "structure_is_by_analogy": true}, {"formula": "La3P2Se", "space_group": "P-3m1", "share_of_atoms": 0.429, "formation_energy_eV_per_atom": -2.04, "structure_is_from": "OQMD"}], "energy_above_that_mixture_meV_per_atom": -12}, "notes_on_the_results": {"notes": ["Through its 3 P and 3 Se, La shares edges with 12 La, and corners with 6 La (La–P/Se–La 180°).", "The relaxed crystal is itself among the listed phases, one from Alexandria.", "No lower state came from starting with parallel spins."]}, "run_times": {"relaxation_and_ground_state": ["The learned potential PET-MAD, first guess at the structure, which DFT may not use (4 atoms): 12 s on 4 vCPUs (Intel Xeon).", "r²SCAN+rVV10 single point, 4 runs (4 atoms): from 6 s (256 k-points, light settings) to 11 s (108 k-points, spin-polarised) on 4 vCPUs (AMD EPYC), summing to 36 s.", "r²SCAN+rVV10 relaxation (4 atoms, 392 k-points, 4 steps): 10 s on 4 vCPUs (AMD EPYC).", "r²SCAN+rVV10 relaxation (4 atoms, 2,048 k-points, 4 steps): 16 s on 16 vCPUs (AMD EPYC).", "r²SCAN+rVV10 single point with band energies (4 atoms, 500 k-points, bands at 213 k-points): 11 s on 4 vCPUs (AMD EPYC).", "Together these used 8.9 vCPU-minutes."]}}